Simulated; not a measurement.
{"formula": "NaCaScBr6", "space_group": "P-31c", "property": "effective masses", "method": {"name": "r²SCAN+rVV10 without spin–orbit coupling or phonons, as the bare bands' conductivity masses, averaged over each edge's carriers at 300 K", "program": "The DFT code and BoltzTraP2 26.3.1"}, "notes": ["A carrier's mass is the harmonic mean over directions.", "The distance to the next band is the least at one k-point, among the states within 0.1 eV of the edge.", "The remaining notes are on the crystal's structure and ground state.", "The gap of a halide in r²SCAN+rVV10 is typically 25 to 35% too narrow, by our tests."], "caution": "Some of these results are doubtful; see the notes after them.", "structure": {"cell": {"a": 7.04, "c": 12.665}, "sites": [["Na", "2b", 0, 0, 0], ["Ca", "2c", "1/3", "2/3", 0.25], ["Sc", "2d", "2/3", "1/3", 0.25], ["Br", "12i", 0.0238, 0.3628, 0.6281]], "relaxed_in": "r²SCAN+rVV10", "starting_structure": "a calculated one from the Alexandria database"}, "values": {"electron_mass_mₑ": 8.7, "electron_masses_by_direction_mₑ": {"in the ab plane": 6.3, "along c": 36}, "electron_density_of_states_mass_mₑ": 16, "effective_density_of_conduction_states_at_300_K_per_cm3": 1.7e+21, "conduction_bottom_at": "M", "distance_to_the_next_conduction_band_eV": 0.0, "hole_mass_mₑ": 1.9, "hole_masses_by_direction_mₑ": {"in the ab plane": 8.1, "along c": 0.77}, "hole_density_of_states_mass_mₑ": 3.2, "effective_density_of_valence_states_at_300_K_per_cm3": 1.4e+20, "valence_top_at": "Γ", "distance_to_the_next_valence_band_eV": 0.05}, "ground_state": {"method": "r²SCAN+rVV10", "program": "dft", "energy_above_hull_meV_per_atom": 8, "magnetic_order": "none"}, "notes_on_the_results": {"notes": ["HSE06 puts the conduction bottom at L, so the electrons' masses may differ from these."], "on_the_method": {"known_error": "We have no test on bands as narrow as its electrons', whose masses depend strongly on the functional, and whose real carriers often hop as small polarons, while in our tests the holes' masses of nine semiconductors were 13% off HSE06's."}}, "run_times": {"this_property": ["r²SCAN+rVV10 single point with band energies, 5 runs (18 atoms, 32 k-points): from 10 s (bands at 24 k-points) to 73 s (bands at 320 k-points) on 16 vCPUs, summing to 2.1 min.", "r²SCAN+rVV10 single point with band energies (18 atoms, 32 k-points, bands at 1 k-point): 17 s on 4 vCPUs (Intel Xeon).", "BoltzTraP2, band interpolation and Boltzmann transport (18 atoms, 16 bands, 346 irreducible k-points): 8 s on 4 vCPUs (AMD EPYC).", "Together these used 36 vCPU-minutes."]}}